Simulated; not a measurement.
{"formula": "Rb2Hg2UBr6", "space_group": "C2/m", "property": "Bader charges", "method": {"name": "r²SCAN+rVV10, with Bader's analysis of the density", "program": "our DFT code", "known_error": "In our tests on over 100 crystals, our DFT code's and VASP's mean charges of an element differed by 0.01 e in the median, and by about 0.3 e at most, in perchlorates, where our DFT code's match a calculation with all the electrons."}, "notes": ["A Bader charge is not an oxidation state: in a salt it's usually smaller, and in an alloy it also counts how the atoms share the space.", "Our own script averages the atoms' charges, and gives any maximum of the density on a bond between two like atoms of a non-metal or metalloid to those atoms.", "The values leave out spin–orbit coupling.", "The remaining notes are on the crystal's structure and ground state.", "A partly filled 5f shell has several states in r²SCAN, and a calculation can end in one that is up to 0.1 eV per atom above the lowest, with another gap and another ranking of the magnetic orders.", "The ground state's moments on uranium are the spins alone, without the orbital moments that spin–orbit coupling brings. The real moments on uranium, and their order, may be quite different, or they may vanish.", "r²SCAN puts the filled 5f levels of uranium too high and the empty ones too low, so the real gap may be much wider than r²SCAN's, as it was by 1.5 to 2 eV in our tests of three dioxides.", "With spin–orbit coupling a gap in r²SCAN+rVV10 is usually too narrow, so it needn't be nearer the real one than the gap without.", "r²SCAN+rVV10 can choose the wrong magnetic order, or give one to a crystal that really has none."], "caution": "The crystal's structure or ground state is in some doubt; see the notes after the results.", "structure": {"cell": {"a": 7.904, "b": 15.684, "c": 7.746, "beta": 119.18}, "sites": [["Rb", "4g", 0, 0.3222, 0], ["Hg", "4h", 0, 0.189, 0.5], ["U", "2a", 0, 0, 0], ["Br", "4i", 0.2005, 0, 0.7864], ["Br", "8j", 0.2486, 0.127, 0.2416]], "relaxed_in": "r²SCAN+rVV10", "starting_structure": "a calculated one from the Alexandria database"}, "values": {"mean_charges_e": {"Rb": 0.86, "Hg": -0.01, "U": 2.21, "Br": -0.65}, "mean_basin_volumes_Å3": {"Rb": 30.4, "Hg": 42.5, "U": 20.1, "Br": 40.4}}, "ground_state": {"method": "r²SCAN+rVV10", "program": "our DFT code", "energy_above_hull_meV_per_atom": 123, "magnetic_order": "antiferromagnetic", "kind_of_order_is_decided_in_this_method": false}, "notes_on_the_results": {"notes": ["The basins leave out 3% of the cell, where the density is under 0.001 electrons per bohr³.", "The remaining notes are on the crystal's structure and ground state.", "The crystal's relaxation moved far from the starting structure.", "The crystal's strongest bonds, judged by their lengths, formed layers before its relaxation, and now form a three-dimensional network.", "The magnetic order is undecided, since the lowest states are too close to rank with confidence. The spins lie 7.7 Å or more apart and hardly couple, so they would be paramagnetic at all but the lowest temperatures."]}, "run_times": {"this_property": ["Our DFT code, r²SCAN+rVV10 single point with Bader charges (22 atoms, 48 k-points, spin-polarised): 5.1 min on 16 vCPUs (Intel Xeon)."]}}